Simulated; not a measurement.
{"formula": "Pu2SbTe", "space_group": "P4/mmm", "property": "optical response and colour of a metal", "method": {"name": "r²SCAN+rVV10", "program": "dft", "known_error": "In our tests on 21 metals, its reflectance near 633 nm missed the measured one by 4 percentage points in the median, but by 19 to 28 in copper, TiN and AuAl₂, and in an earlier test by 38 in VN."}, "notes": ["The spectrum is that of independent particles, without local fields or spin–orbit coupling. The free electrons' damping isn't calculated, but taken as 0.1 eV. The transitions between bands are smeared by 0.1 eV, and their lifetimes, which would smooth peaks and dips, are left out.", "A reflectance is a flat surface's at normal incidence, and the colour is that of its mirror reflection in daylight. They and ε are means over polarisations. The film is free-standing and has that mean ε, and the sunlight is AM1.5G. The sphere is far smaller than the wavelength, and a value for a range is a mean over photon energy. The dip is the lowest clear local minimum from 390 to 750 nm, and its place is only rough.", "These are the figures of the magnetic order that is given, and can change much with that order. The plasma energy and colour can be far off if the moments are false. Correlation, which makes the electrons of a narrow f band heavier, is left out, so the real plasma energies are probably lower. r²SCAN+rVV10 misplaces the f levels of Pu, so the transitions from or to them are unreliable.", "The lowest plasmon is taken as the first energy at which ε₁ rises through zero with an ε₂ under 2, or under 5 if that zero is sharp. The strongest peak of energy loss can lie far higher. Over 8 eV ε₁ often grazes zero, so the plasmon can be many eV wide, and another zero could have counted. Its energy hasn't been tested against measurement.", "The remaining notes are on the crystal's structure and ground state.", "A partly filled 5f shell has several states in r²SCAN, and a calculation can end in one that is up to 0.1 eV per atom above the lowest, with another gap and another ranking of the magnetic orders. In our tests, r²SCAN's volumes for metals with moments on plutonium ran from 6% too small to 10% too large.", "The ground state's moments on plutonium are the spins alone, without the orbital moments that spin–orbit coupling brings. The real moments on plutonium, and their order, may be quite different, and in many such metals they vanish.", "DFT can miss strong correlation in the 5f bands of plutonium, so the real states at the Fermi level may be quite different.", "r²SCAN+rVV10 can give a metal moments that are too large, or that the real one lacks, and can choose the wrong order."], "caution": "The crystal's structure or ground state is in some doubt; see the notes after the results.", "values": {"unscreened_plasma_energy_of_free_electrons_eV": 1.78, "least_unscreened_plasma_energy_over_polarisations_eV": 1.4, "polarisation_of_plasmon_and_onset": "across c", "lowest_plasmon_eV": 12.75, "interband_onset_eV": null, "reflectance_percent": {"450 nm": 29, "550 nm": 34, "633 nm": 34, "650 nm": 34}, "permittivity_at_633_nm": {"ε1": 6.3, "ε2": 9.0}, "dip_in_reflectance": {"wavelength_nm": 430, "reflectance_percent": 29}, "interband_ε2": {"0.5 eV": 20, "0.75 eV": 14, "1 eV": 14, "1.25 eV": 12, "1.5 eV": 10, "2 eV": 9.0, "3 eV": 6.6, "5 eV": 8.8}, "colour_CIELAB": {"L*": 65, "a*": -1, "b*": 6, "C*": 6}, "sunlight_absorbed_by_an_opaque_piece_percent": 64, "daylight_through_a_10_nm_film_percent": 44, "width_of_hyperbolic_range_eV": 0.0, "absorption_of_a_small_sphere_in_water_um2_per_um3": {"400 to 700 nm": 14, "700 to 1350 nm": 7.2}, "mean_interband_ε2_from_800_to_2500_nm": 14}, "structure": {"cell": {"a": 4.462, "c": 6.301}, "sites": [["Pu", "1a", 0, 0, 0], ["Pu", "1d", 0.5, 0.5, 0.5], ["Sb", "1b", 0, 0, 0.5], ["Te", "1c", 0.5, 0.5, 0]], "relaxed_in": "r²SCAN+rVV10", "starting_structure": "a guess, made by putting other elements into another crystal's structure, and relaxing or resizing it with learned potentials"}, "ground_state": {"method": "r²SCAN+rVV10", "program": "dft", "energy_above_hull_meV_per_atom": 0, "magnetic_order": "ferromagnetic"}, "notes_on_the_results": {"notes": ["The free electrons' plasma energy is 1.78 eV (1.9 across c and 1.4 along c). The plasmon is given for light polarised across c, where the crystal conducts best. That polarisation's ε₁ first rises through zero at 0.37 eV, but with an ε₂ of 23 that is too damped to count as a plasmon. The lowest zero that is sharp, or has little loss, is the plasmon at 12.75 eV.", "Up to 8 eV, the mean ε₂ of the transitions between bands has a local peak of 10 at 5.4 eV. For light polarised across c, the ε₂ of the transitions between bands is already over 1 at 0.3 eV, the lowest energy that is looked at, so no onset is given. A clear window, in which it stays under 1 just above the plasmon, is looked for only where the plasmon lies under 5 eV.", "The absorption of a small sphere of it in water has no strong, clear peak between 0.5 and 5 eV, but rises to 37 μm² per μm³ by 5 eV. The sphere's plasmon needs ε₁ near −3.5 and a small ε₂.", "From 0.3 eV, the lowest energy that is looked at, to 0.36 eV, ε₁ is negative for one polarisation and positive for another. But to count as hyperbolic it has to be larger in size than ε₂ in both, and no such range is 0.05 eV wide. Within that stretch it comes nearest at 0.30 eV, where ε is −11 + 27i across c and 8.8 + 42i along c.", "The remaining notes are on the crystal's structure and ground state.", "Spin–orbit coupling takes the ground state's density of states at the Fermi level from 1.46 to 2.35 per eV per atom. So large a change may come from a sharp peak, and is then unreliable."]}, "run_times": {"this_property": ["r²SCAN+rVV10 single point with independent-particle optics (4 atoms, 1,694 k-points, 59 empty bands, k·p interpolation between the k-points, spin-polarised): 6.2 min on 16 vCPUs (Intel Xeon)."]}}